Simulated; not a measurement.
{"formula": "Rb3NaU3Te8", "space_group": "R-3m", "property": "altermagnetism and spin splitting", "method": {"name": "r²SCAN+rVV10", "program": "dft", "known_error": "Its classing of a given order agreed with a second analysis for all 137 antiferromagnets in our tests, so it is as sure as the calculated order and structure."}, "notes": ["These values belong to the calculated collinear order, which may well not be the real one, and another order would have others.", "The values leave out spin–orbit coupling.", "The remaining notes are on the crystal's structure and ground state.", "A partly filled 5f shell has several states in r²SCAN, and a calculation can end in one that is up to 0.1 eV per atom above the lowest, with another gap and another ranking of the magnetic orders.", "The moments on uranium are the spins alone, without the orbital moment, which opposes the spin and is usually as large or larger. The real moments on uranium, and their order, may be quite different, or they may vanish.", "r²SCAN+rVV10 can choose the wrong magnetic order, or give one to a crystal that really has none."], "caution": "The crystal's structure or ground state is in some doubt; see the notes after the results.", "values": {"is_altermagnet": false, "largest_spin_moment_within_a_sphere_μB": 2.19}, "structure": {"cell": {"a": 9.013, "c": 25.216}, "sites": [["Rb", "9d", 0.5, 0, 0.5], ["Na", "3a", 0, 0, 0], ["U", "9e", 0.5, 0, 0], ["Te", "6c", 0, 0, 0.2649], ["Te", "18h", 0.1561, 0.8439, 0.5991]], "relaxed_in": "r²SCAN+rVV10", "starting_structure": "a calculated one from the Alexandria database"}, "ground_state": {"method": "r²SCAN+rVV10", "program": "dft", "energy_above_hull_meV_per_atom": 36, "magnetic_order": "antiferromagnetic", "kind_of_order_is_decided_in_this_method": false}, "notes_on_the_results": {"notes": ["In the calculated order, spins are parallel out to 7.81 Å, and opposed in all of the U–U pairs at 8.80 Å and in none at 9.01 Å. The real crystal's pattern can be another.", "It isn't an altermagnet, since a translation takes one spin's atoms to the other's, which makes the two spins' bands the same at every k-point. None of the orders that were searched is one.", "The remaining notes are on the crystal's structure and ground state.", "The magnetic order is undecided, since the lowest states are too close to rank with confidence.", "The ground state's band edges weren't searched for again with spin–orbit coupling, so its gap with that may be too wide.", "In r²SCAN+rVV10, a gap as narrow as this crystal's is often half the real one, or less."]}}